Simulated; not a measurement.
{"formula": "Li2O", "space_group": "Fm-3m", "property": "Seebeck coefficient against doping and temperature", "of": {"carriers": "holes"}, "method": {"name": "Boltzmann equation at a constant relaxation time, on HSE06's bands with spin–orbit coupling, as our own script fitted them to its levels and r²SCAN's", "program": "The DFT code and BoltzTraP2 26.3.1", "known_error": "In our only tests with gaps over 1 eV in r²SCAN, on three oxides and TiCoSb, whose gaps reach 2.2 eV, it fell short of all 14 measured coefficients, typically by a third."}, "notes": ["BoltzTraP2 interpolated the bands from 166 k-points that symmetry leaves distinct, and misses further points near the edges by about 1 meV.", "Each mass is that of one parabolic band with as many holes and the same conductivity or Seebeck coefficient.", "While one sign of carrier conducts, the coefficient depends on how the relaxation time changes with energy, and not on its length. The second set of values has scattering in proportion to the density of states, which in doped crystals missed measurements by more, nearly always falling short, and sometimes had the wrong sign.", "Doping only moves the Fermi level in the static crystal's bands, which is crude at 10²¹ per cm³. Phonon drag and polarons are left out, and whether the crystal can be so doped or so heated isn't calculated.", "The remaining notes are on the crystal's structure and ground state.", "The gap in r²SCAN is typically 20 to 30% too narrow, by our tests."], "caution": "Some of these results are doubtful; see the notes after them.", "structure": {"cell": {"a": 4.573}, "sites": [["Li", "8c", 0.25, 0.25, 0.25], ["O", "4a", 0, 0, 0]], "relaxed_in": "r²SCAN", "starting_structure": "a calculated one from the Open Quantum Materials Database"}, "values": {"net_doping_per_cm3": [1e+18, 1e+19, 1e+20, 1e+21], "seebeck_coefficient_microvolt_per_K": {"300 K": [726, 528, 332, 152], "600 K": [818, 620, 422, 230], "900 K": [871, 673, 475, 280]}, "seebeck_coefficient_with_scattering_by_density_of_states_microvolt_per_K": {"300 K": [656, 458, 267, 112], "600 K": [763, 564, 368, 183], "900 K": [817, 619, 421, 229]}, "conductivity_over_relaxation_time_1e18_per_ohm_m_s": {"300 K": [0.013, 0.13, 1.3, 13], "600 K": [0.013, 0.13, 1.3, 12], "900 K": [0.012, 0.12, 1.2, 12]}, "fermi_level_below_the_valence_band_top_eV": {"300 K": [-0.15, -0.09, -0.02, 0.06], "600 K": [-0.35, -0.24, -0.11, 0.02], "900 K": [-0.58, -0.41, -0.23, -0.04]}, "conductivity_mass_in_electron_masses": {"300 K": [2.2, 2.2, 2.2, 2.2], "600 K": [2.2, 2.2, 2.2, 2.3], "900 K": [2.3, 2.3, 2.3, 2.3]}, "seebeck_mass_in_electron_masses": {"300 K": [6.1, 6.1, 6.1, 6.3], "600 K": [6.2, 6.2, 6.2, 6.2], "900 K": [6.2, 6.2, 6.2, 6.2]}, "highest_power_factor_over_relaxation_time_1e10_W_per_m_K2_s": {"300 K": 30, "600 K": 66, "900 K": 94}, "doping_at_that_power_factor_per_cm3": {"300 K": 1e+21, "600 K": 1e+21, "900 K": 1e+21}, "seebeck_coefficient_at_that_power_factor_microvolt_per_K": {"300 K": 152, "600 K": 230, "900 K": 280}, "gap_of_these_bands_eV": 6.64}, "ground_state": {"method": "r²SCAN", "program": "dft", "energy_above_hull_meV_per_atom": 0, "magnetic_order": "none"}, "notes_on_the_results": {"notes": ["The bands are r²SCAN's, corrected by a fit to HSE06's own levels at 64 k-points. Near the edges the fit misses a point that is left out of it by about 1 meV, on average.", "The bands have a gap of 6.64 eV, against a gap of 5.76 eV in r²SCAN with spin–orbit coupling.", "Within 0.3 eV of their top, the valence bands have maxima at Γ (one valley, shared by 2 bands) and at Γ (one valley, 0.04 eV lower).", "The highest power factor is sought among the dopings of 10¹⁷ to 10²¹ per cm³ that give the coefficient the carriers' own sign, and leave the Fermi level within 0.5 eV of the gap. At 300, 600 and 900 K it is still rising at one of those limits.", "The remaining notes are on the crystal's structure and ground state.", "The crystal's relaxation began in space group Pnnm with 6 atoms in the primitive cell, and ended within 0.03 Å of the higher symmetry of space group Fm-3m."]}, "run_times": {"this_property": ["r²SCAN+SOC single point with band energies, 4 runs (3 atoms, 7×7×7 k-mesh): from 6 s (bands at 16 k-points) to 8 s (bands at 101 k-points) on 4 vCPUs (Intel Xeon), summing to 28 s.", "Gaussian-process model of a hybrid's correction to the bands, 3 runs: 1 s each on 4 vCPUs (AMD EPYC), summing to 3 s.", "HSE06+SOC single point with band energies, 2 runs (3 atoms, 6×6×6 k-mesh, light settings): 6 s (bands at 28 k-points) and 6 s (bands at 20 k-points) on 16 vCPUs (AMD EPYC).", "BoltzTraP2, band interpolation and Boltzmann transport (3 atoms, 4 bands, 166 irreducible k-points): 8 s on 4 vCPUs (AMD EPYC).", "BoltzTraP2, band interpolation and search for valleys (3 atoms, 4 bands, 166 irreducible k-points): 6 s on 4 vCPUs (Intel Xeon).", "Together these used 6.2 vCPU-minutes."]}}